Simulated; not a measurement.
{"formula": "PrAgSb2", "space_group": "P4/nmm", "property": "phonon-limited electrical resistivity", "method": {"name": "Harmonic phonons and their coupling to the electrons by linear response in r²SCAN, without spin–orbit coupling, and then the Boltzmann equation, whose result our own script scales to the converged plasma energy", "program": "our DFT code", "known_error": "In our tests it gave 0.35 to 1.6 times the measured resistivities of 37 compounds, and typically 0.85 times, but no crystal in those tests has 4f moments."}, "notes": ["The mesh of phonons stands for a supercell 12 Å wide. The electrons' smearing of 0.4 eV, with which the phonons were calculated, can hide a weak charge-density wave. For the sums over the Fermi surface, the phonons and their coupling were interpolated onto a much denser mesh.", "The resistivity that is given without an axis is the inverse of the conductivity's mean over directions, the mean free path is a mean too, and the plasma energy a root mean square.", "The 4f moments of Pr, which would scatter the carriers too, are left out.", "In our tests on 20 superconductors, λ in r²SCAN was typically 1.5 times the value inferred from experiment.", "The remaining notes are on the crystal's structure and ground state.", "Pr is calculated as trivalent, with its 4f electrons held in the core, so their moment and levels are left out. Its PAW file is pslibrary's, regenerated with an added f projector that was set by agreement with VASP.", "The ground state's values with spin–orbit coupling are our DFT code's without it, plus the changes that VASP finds in r²SCAN, since our DFT code can't add it with our PAW files that hold 4f electrons in the core."], "values": {"resistivity_300K_microohm_cm": 24, "resistivity_by_axis_300K_microohm_cm": {"a": 17, "c": 170}, "resistivity_rise_300K_percent_per_K": 0.35, "resistivity_77K_microohm_cm": 4.8, "resistivity_of_8nm_wire_along_best_of_three_axes_300K_microohm_cm": 41, "current_weighted_mean_free_path_300K_nm": 11, "drude_lifetime_300K_fs": 9.5, "electronic_thermal_conductivity_by_wiedemann_franz_300K_W_per_m_K": 30, "plasma_energy_eV": 4.6, "plasma_energy_by_axis_eV": {"a": 5.5, "c": 1.4}, "root_mean_square_fermi_speed_1e6_m_per_s": 0.92, "states_of_both_spins_at_fermi_level_per_eV_per_atom": 0.25, "electron_phonon_coupling_lambda": 0.33, "transport_electron_phonon_coupling": 0.53, "phonon_energy_below_which_half_of_the_transport_coupling_lies_meV": 12, "phonon_energy_below_which_half_of_the_resistivity_at_77K_lies_meV": 11}, "structure": {"origin_choice": 2, "cell": {"a": 4.359, "c": 10.839}, "sites": [["Pr", "2c", 0.25, 0.25, 0.2638], ["Ag", "2a", 0.75, 0.25, 0], ["Sb", "2b", 0.75, 0.25, 0.5], ["Sb", "2c", 0.25, 0.25, 0.8291]], "relaxed_in": "r²SCAN+rVV10", "starting_structure": "a calculated one from the Materials Project"}, "ground_state": {"method": "r²SCAN+rVV10", "program": "our DFT code", "energy_above_hull_meV_per_atom": 0, "magnetic_order_without_4f_moments": "none"}, "notes_on_the_results": {"notes": ["The values aren't for the structure given, but for the one to which it relaxes again in r²SCAN without dispersion forces, where its volume is 1.9% larger.", "In μΩ cm, the resistivity is 1207 times the transport coupling, λ_tr, over the square of the plasma energy in eV, times 0.98 for how fully 300 K excites the phonons, and times 0.81 for the rest: the current favours the states that scatter least, and the bands change within kT of the Fermi level. The rise with temperature and the value at 77 K are by Ziman's formula, which at 77 K lay 10 to 80% above the full Boltzmann equation in our tests.", "The wire is a square one along a, the best of three directions at right angles, whose walls scatter every electron diffusely. Wires in other directions may differ: in our two tests on cubic metals, they gave up to 7% more in NiAl, and about twice as much in ReO₃.", "The mean free path isn't scaled to the converged plasma energy, and its convergence with the mesh for the Fermi surface wasn't checked. With an eighth of the points on the mesh for the Fermi surface, the resistivity comes out 3% lower, and changes by up to 3% along single directions, and the wire's differs by 1%. The density of states on the mesh for the Fermi surface is 4% above the converged one, so λ is probably about as much too high. The figure that is given for the states at the Fermi level is the converged one, and not the mesh's. The phonons' own mesh wasn't refined. At q = (0, 0, 0.5), q = (0.5, 0, 0.5) and q = (0.5, 0.5, 0.5) in the reciprocal axes of the cell that is given, where a distortion would double the primitive cell, the phonons are merely interpolated, so an instability there could be missed.", "The remaining notes are on the crystal's structure and ground state.", "An estimate puts this formula's other structure higher. It rests on a stored DFT result in VASP's r²SCAN, shifted by a fit to the scale of our DFT code's r²SCAN+rVV10. Only the shift depends on a structure that a learned potential relaxed."]}, "run_times": {"this_property": ["Our DFT code, r²SCAN single point, 2 runs (8 atoms): 8 s (64 k-points) and 17 s (384 k-points) on 4 vCPUs (Intel Xeon).", "Our DFT code, r²SCAN relaxation (8 atoms, 196 k-points, 4 steps): 15 s on 4 vCPUs (Intel Xeon).", "Our DFT code, r²SCAN relaxation (8 atoms, 384 k-points, 4 steps): 5 s on 16 vCPUs (AMD EPYC).", "Our DFT code, r²SCAN DFPT electron–phonon coupling with its ground state, Boltzmann resistivity and Eliashberg equations (8 atoms, 216 k-points, 8-point q-mesh, 4,096-point fine k- and q-mesh): 41 min on 60 vCPUs (Intel Xeon).", "Together these used 41 vCPU-hours."]}}